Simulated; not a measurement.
{"formula": "Cs3HTe", "space_group": "Pm-3m", "property": "spin–orbit splittings at the band edges", "method": {"name": "r²SCAN with spin–orbit coupling", "program": "dft", "known_error": "In our tests on 11 semiconductors with no atom heavier than tellurium, r²SCAN's split-off energies were typically 5% under the measured ones (in Carrier and Wei, arXiv:cond-mat/0403409), while its gaps are usually too narrow, and its spin splittings have had only one test against measurement (Sakano et al., arXiv:1205.3005)."}, "notes": ["The bands, and so the gap, were made self-consistent with spin–orbit coupling, with no atom moved.", "The crystal has an inversion, which with time reversal keeps every level twofold, so no band's spins are split.", "The ground state's gap with the coupling is from another run, whose band edges were sought in another way.", "The remaining notes are on the crystal's structure and ground state.", "The gap in r²SCAN+rVV10 is typically 20 to 30% too narrow, by our tests.", "With spin–orbit coupling a gap in r²SCAN+rVV10 is usually too narrow, so it needn't be nearer the real one than the gap without."], "values": {"r²SCAN_gap_without_the_coupling_eV": 2.81, "r²SCAN_gap_with_the_coupling_eV": 2.6, "valence_top_at": "Γ", "conduction_bottom_at": "Γ", "valence_split_off_energy_eV": 0.69, "valence_spin_splitting_meV": 0, "valence_spin_splitting_coefficient_α_eV_Å": 0, "conduction_spin_splitting_meV": 0, "conduction_spin_splitting_coefficient_α_eV_Å": 0}, "structure": {"cell": {"a": 5.815}, "sites": [["Cs", "3c", 0, 0.5, 0.5], ["H", "1b", 0.5, 0.5, 0.5], ["Te", "1a", 0, 0, 0]], "relaxed_in": "r²SCAN+rVV10", "starting_structure": "a calculated one from the Open Quantum Materials Database"}, "ground_state": {"method": "r²SCAN+rVV10", "program": "dft", "energy_above_hull_meV_per_atom": 12, "magnetic_order": "none"}, "notes_on_the_results": {"notes": ["Without the coupling, the valence edge at Γ is a threefold level. With it, the edge there is fourfold, counting spins, and a twofold level lies 689 meV lower, which is the split-off energy.", "Without the coupling, the conduction edge isn't a threefold level that lies clear of the other bands, so it gets no split-off energy.", "The remaining notes are on the crystal's structure and ground state.", "The crystal's relaxation began in space group Pnma with 20 atoms in the primitive cell, and ended within 0.03 Å of the higher symmetry of space group Pm-3m.", "The crystal lies 12 meV per atom above another structure of this formula, one from Alexandria in space group P6_3/mmc."]}, "run_times": {"this_property": ["r²SCAN single point, 2 runs (5 atoms): 6 s (54 k-points) and 7 s (256 k-points) on 4 vCPUs (Intel Xeon).", "r²SCAN single point with band energies, 2 runs (5 atoms, 54 k-points): 6 s (bands at 4 k-points) and 12 s (bands at 19 k-points) on 4 vCPUs (Intel Xeon).", "r²SCAN+SOC single point with band energies (5 atoms, 54 k-points, with a search for the band edges over many further k-points): 7 s on 16 vCPUs (Intel Xeon).", "Together these used 3.9 vCPU-minutes."]}}